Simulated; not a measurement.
{"formula": "CoNi5Ir6", "space_group": "Immm", "property": "Mössbauer parameters", "of": {"nucleus": "193Ir"}, "method": {"name": "r²SCAN", "program": "dft", "known_error": "These runs use the DFT code's usual PAW data, as the ground state did."}, "notes": ["The hyperfine field rests on the calculated magnetic order, leaves out its orbital and dipolar parts, which can be as large, and isn't given as a value. It has hardly been tested at this nucleus, and may be several times off.", "Spin–orbit coupling is left out, which can move the gradients at and beside Ir. In our tests it moved some heavy elements' by next to nothing, and Bi's in Bi₂Se₃ by over half.", "The gradients are those of the magnetic state, whose order, uneven filling of the orbitals or slight distortion can give a site a gradient or an asymmetry that the structure's symmetry forbids.", "The remaining notes are on the crystal's structure and ground state.", "r²SCAN puts the magnetic metals Cr, Fe and Co too low in energy beside many of their compounds, so one that has been made can seem unstable, most of all where that element is among its competing phases.", "r²SCAN can give a metal moments that are too large, or that the real one lacks, and can choose the wrong order."], "values": {"sites": {"Ir1": {"isomer_shift_mm_per_s": 0.58, "quadrupole_splitting_mm_per_s": 1.23, "Vzz_1e21_V_per_m2": 7.85, "asymmetry": 0.35, "Vzz_axis": "along b", "contact_hyperfine_field_T": null}, "Ir2": {"isomer_shift_mm_per_s": 0.57, "quadrupole_splitting_mm_per_s": 1.3, "Vzz_1e21_V_per_m2": 8.4, "asymmetry": 0.11, "Vzz_axis": "along b", "contact_hyperfine_field_T": null}}, "mean_isomer_shift_mm_per_s": 0.57}, "structure": {"cell": {"a": 3.763, "b": 7.066, "c": 11.297}, "sites": [["Co", "2a", 0, 0, 0], ["Ni", "2d", 0.5, 0, 0.5], ["Ni", "4i", 0, 0, 0.3331], ["Ni", "4j", 0.5, 0, 0.1651], ["Ir", "4h", 0, 0.2485, 0.5], ["Ir", "8l", 0, 0.2507, 0.1675]], "relaxed_in": "r²SCAN", "starting_structure": "a calculated one from the Alexandria database"}, "ground_state": {"method": "r²SCAN", "program": "dft", "energy_above_hull_meV_per_atom": 72, "magnetic_order": "ferrimagnetic"}, "notes_on_the_results": {"notes": ["The parameters are for atoms at rest. Velocities are for the γ ray of 73 keV. The splitting has the sign of eQVzz, for the ground level's tabulated quadrupole moment Q of +751 mb (Stone, IAEA, INDC(NDS)-0833, 2021). A site's number counts its element's sites in the structure's order.", "At Ir1 the calculation gives a contact hyperfine field of −7.9 T, counted as positive along the crystal's net spin moment.", "At Ir2 the calculation gives a contact hyperfine field of −7.9 T, counted as positive along the crystal's net spin moment.", "By Löwdin's projections in the DFT code, Ir1's d orbitals hold 8.01 electrons, and dxy + dx²−y² − (dxz + dyz)/2 − dz² is −0.09, with z along the axis of Vzz; Ir2's d orbitals hold 8.00 electrons, and dxy + dx²−y² − (dxz + dyz)/2 − dz² is −0.10, with z along the axis of Vzz. These counts move charge from anions to cations, so they compare only between sites with like neighbours, and to about 0.03 electron. A positive imbalance makes Vzz more positive, but uneven p orbitals, which aren't counted, often outweigh it.", "The isomer shift is against Ir metal, from the density at the nucleus by a straight line that is fitted to the measured shifts of 7 sites. So few sites make the known error itself unsure, and five of them are complex ions, which we calculated in salts of our own choice."]}, "run_times": {"this_property": ["r²SCAN single point with electric field gradients (12 atoms, 1,296 k-points, spin-polarised): 2.5 min on 16 vCPUs (Intel Xeon).", "r²SCAN single point with electric field gradients on a coarser k-mesh as a check (12 atoms, 675 k-points, spin-polarised): 34 s on 16 vCPUs (Intel Xeon).", "r²SCAN single point (12 atoms, 675 k-points, spin-polarised): 1.7 min on 16 vCPUs (Intel Xeon).", "Together these used 77 vCPU-minutes."]}}